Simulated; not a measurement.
{"material": "amorphous SiO₂", "defect": "Ta in place of Si", "method": "These results are calculated by density functional theory, in the hybrid HSE06 unless a key names another functional. The film is modelled by 6 periodic cells, with no surface, which were chosen from 12 for a low energy, a wide gap and few dangling bonds. First the learned potential PET-MAD-S 1.6 quenched them from the melt at about 80 K/ps, with springs to keep hot anions from pairing. r²SCAN then aged each by keeping whichever of over 100 local disturbances lowered it, and r²SCAN+rVV10 relaxed it to zero stress. Plain r²SCAN then relaxed its atoms once more. Each site is a random Si atom of a cell. The film only relaxes about the defect, and isn't melted or annealed with it, so an impurity that was there during growth may be bonded otherwise. Our plane-wave PAW DFT code relaxed each charge at fixed volume and spin, first in r²SCAN (500 eV) from distorted starts and from the neighbouring charges' structures, and then in HSE06 (450 eV) from the best of those, at the k-point (¼, ¼, ¼), with Γ too for the band edges. Spin–orbit coupling and zero-point motion are left out. Charged cells have Kumagai and Oba's correction, and vertical levels that of Gake et al., both in our own code, with the film's dielectric constants from perturbation theory in r²SCAN, at Γ in one to three of its cells.", "known_error": "In our tests, mostly on vacancies, H and main-group guests in oxides and nitrides, a site's thermodynamic level in HSE06 moved by 0.05 eV in VASP at the same structures (root mean square), by 0.2 in a cell four times as large, and by 0.2 with 60% more starts, which moved a mean of six sites by 0.1. Most hardly moved, and a few by 1 eV or more. Those starts moved HSE06's vertical levels by 0.4 eV, and formation energies in both HSE06 and r²SCAN by 0.2, apart from two sites in Si₃N₄. Where we compared them, HSE06's gaps of such cells lay from about 1.5 eV under measured ones (SiO₂ and AlN) to about 1 over (Nb₂O₅), so whether a level near an edge is in a real film's gap isn't settled.", "check_against_measurements": "In HSE06, eleven vertical levels in amorphous oxides were 0.9 eV from measured absorption, photoemission and detrapping energies (root mean square), which misses our bar of 0.6, though an absorption also has the attraction that these leave out. The error in a change was 1.2 eV, against 2.1 for predicting none. HSE06's thermodynamic levels in two silicate glasses failed against redox potentials in melts: under 80% of pairs were in order, and changes were worse than predicting none. A melt compensates each charge and these cells don't, and the errors follow the defect's charge, by about 1 eV for each unit.", "warnings": ["Some of these results are doubtful; see the notes after them."], "definitions": "A level is the Fermi level at which two relaxed charges are equal in energy, whatever barrier lies between them. A vertical level keeps the atoms of its first charge, and has no attraction between electron and hole. Each method's edges are its own highest filled and lowest empty levels of the same cell with nothing added. They can be tail states, and they and the film's own traps can lie on the miscoordinated atoms that a fast quench leaves. U is the level at which a charge gains an electron less that at which it loses one. It is given only at sites where every carrier is on or beside the defect, and the spin on the Ta changes in both steps with no bond between anions made or broken, so its mean needn't be the difference of the mean levels. A carrier counts as spread if under about half of it lies in a sphere of 15 atoms' volume. So small a cell can't hold a shallow, hydrogen-like state. A state with no unpaired electron is spin-restricted. Each method has its own state of each charge, which is the lowest that it found, except that one with a spread carrier has to be 0.7 eV lower to count, and one with a carrier trapped elsewhere 0.5 eV. Charges that weren't tried can be lower, as the film itself can trap further carriers. A bond is any contact within 0.45 Å of the covalent radii's sum that no third atom bridges at over 80°. Formation energies have the Fermi level at the method's own valence edge, and exchange atoms with bcc Ta and Si. They leave out what the glass itself gained, where undoing the defect shows a gain. If the Ta held all the change, its formal valence would be the charge plus 4. An atom's spin or share is that in its Voronoi cell.", "charges_tried": ["+1", "0", "−1"], "site": "3 of 6", "place_angstrom": [9.55, 11.15, 9.48], "bonds_of_the_Si_that_was_there_in_r2scan": "O at 1.59, O at 1.61, O at 1.62, O at 1.64 Å", "the_host_cells_atoms_by_number_of_bonds_in_r2scan": {"O": {"2": 72}, "Si": {"4": 36}}, "structure_before_relaxing_made_from_the_r2scan_host": {"lattice_angstrom": [[11.573, 0.278, -0.173], [0.278, 11.647, -0.398], [-0.173, -0.398, 12.012]], "positions_angstrom": {"O1": [11.55, 1.8, 0.83], "O2": [6.22, 11.76, 7.34], "O3": [9.06, 4.94, 7.55], "O4": [9.46, 1.67, 4.5], "O5": [2.82, 9.29, 10.07], "O6": [7.83, 0.16, 9.58], "O7": [5.97, 9.45, 3.18], "O8": [5.04, 8.09, 9.3], "O9": [9.36, 8.62, 0.98], "O10": [10.92, 0.62, 6.37], "O11": [7.13, 5.08, 9.16], "O12": [0.29, 8.32, 0.13], "O13": [6.18, 2.17, 6.28], "O14": [11.46, 4.52, 8.47], "O15": [6.84, 6.25, 6.73], "O16": [9.42, 6.23, 2.07], "O17": [9.95, 2.42, 8.13], "O18": [7.97, 3.73, 5.26], "O19": [4.25, 6.67, 6.3], "O20": [4.4, 7.66, 2.12], "O21": [3.64, 11.32, 11.55], "O22": [7.16, 9.54, 8.37], "O23": [1.06, 10.72, 11.32], "O24": [9.03, 8.34, 3.58], "O25": [0.81, 1.28, 8.5], "O26": [10.84, 4.31, 1.14], "O27": [2.21, 3.88, 9.85], "O28": [11.27, 8.5, 5.04], "O29": [9.69, 3.98, 3.41], "O30": [7.28, 8.12, 10.61], "O31": [9.84, 0.25, 11.17], "O32": [7.1, 7.46, 2.0], "O33": [9.38, 9.54, 9.69], "O34": [6.67, 11.41, 4.75], "O35": [1.03, 6.26, 1.43], "O36": [5.77, 2.05, 1.22], "O37": [2.91, 9.65, 0.79], "O38": [0.55, 5.64, 10.83], "O39": [10.62, 11.47, 8.32], "O40": [3.7, 2.53, 2.79], "O41": [3.81, 9.52, 7.5], "O42": [4.88, 0.26, 3.14], "O43": [10.87, 10.9, 0.81], "O44": [11.3, 9.16, 2.58], "O45": [2.97, 0.24, 9.46], "O46": [2.83, 4.79, 7.46], "O47": [3.2, 2.32, 7.94], "O48": [2.83, 7.27, -0.07], "O49": [8.33, 0.5, 6.56], "O50": [5.54, 6.06, 10.92], "O51": [5.14, 8.74, -0.09], "O52": [2.07, 9.24, 5.57], "O53": [10.55, 3.68, 5.95], "O54": [6.18, 2.53, 3.71], "O55": [4.28, 10.4, 4.9], "O56": [2.76, 7.27, 8.41], "O57": [4.34, 1.89, 10.96], "O58": [8.51, 7.28, 8.47], "O59": [1.81, 7.33, 3.75], "O60": [1.57, 6.69, 6.22], "O61": [5.64, 11.17, 9.85], "O62": [9.91, 10.68, 4.3], "O63": [0.06, 3.0, 11.02], "O64": [4.72, 4.18, 9.17], "O65": [2.75, 4.99, 2.92], "O66": [5.87, 7.0, 4.3], "O67": [11.7, 5.56, 3.37], "O68": [1.82, 3.33, 1.11], "O69": [5.49, 4.56, 5.28], "O70": [2.43, 0.01, 6.89], "O71": [6.23, 3.59, 11.29], "O72": [4.28, 4.17, 0.85], "Si73": [10.28, 3.91, 7.55], "Si74": [2.54, 10.13, 11.44], "Si75": [1.23, 6.99, 0.02], "Si76": [10.85, 9.31, 1.02], "Si77": [2.36, 0.97, 8.18], "Si78": [3.82, 8.29, 0.74], "Si79": [5.73, 7.65, 10.69], "Si80": [1.28, 7.89, 5.18], "Si81": [9.57, 0.42, 5.51], "Si82": [10.37, 9.19, 3.91], "Si83": [8.11, 8.6, 9.3], "Si84": [7.85, 5.89, 7.96], "Si85": [3.59, 8.6, 8.82], "Si86": [5.63, 6.13, 5.65], "Si87": [6.75, 11.07, 8.69], "Si88": [8.7, 7.67, 2.13], "Si89": [5.91, 4.7, 10.13], "Si90": [0.65, 4.19, 10.08], "Si91": [2.87, 6.34, 7.09], "Si92": [5.47, 10.8, 3.89], "Si93": [10.89, 1.11, 7.92], "Si94": [5.82, 7.87, 2.92], "Si95": [3.24, 10.19, 6.12], "Si96": [6.72, 0.65, 6.44], "Si97": [4.03, 0.35, 10.66], "Si98": [0.32, 3.05, 0.6], "Si99": [9.45, 3.27, 4.8], "Si100": [10.43, 5.05, 2.49], "Si101": [5.29, 3.13, 0.09], "Si102": [1.47, 5.98, 2.95], "Si103": [3.26, 3.78, 8.63], "Si104": [3.12, 3.77, 1.92], "Si105": [5.14, 1.8, 2.71], "Si106": [6.44, 3.27, 5.12], "Si107": [11.2, 0.36, 0.21], "Ta108": [9.55, 11.15, 9.48]}}, "gap_in_hse06_ev": 7.48, "gap_in_r2scan_ev": 6.37, "levels": [{"charges": "+1/0", "above_valence_edge_in_hse06_ev": 4.84, "below_conduction_edge_in_hse06_ev": 2.63, "above_valence_edge_in_r2scan_ev": 3.97}, {"charges": "0/−1", "above_valence_edge_in_hse06_ev": 5.61, "below_conduction_edge_in_hse06_ev": 1.87, "above_valence_edge_in_r2scan_ev": 4.72}], "vertical_levels": [{"from_charge": "+1", "to_charge": "0", "above_valence_edge_in_hse06_ev": 6.66, "below_conduction_edge_in_hse06_ev": 0.82}, {"from_charge": "0", "to_charge": "+1", "above_valence_edge_in_hse06_ev": 3.03, "below_conduction_edge_in_hse06_ev": 4.45}, {"from_charge": "0", "to_charge": "−1", "above_valence_edge_in_hse06_ev": 7.87, "below_conduction_edge_in_hse06_ev": -0.4, "notes_on_hse06": ["Here it lies within the conduction band."]}, {"from_charge": "−1", "to_charge": "0", "above_valence_edge_in_hse06_ev": 2.67, "below_conduction_edge_in_hse06_ev": 4.81}], "u_by_charge_in_hse06_ev": {"0": 0.76}, "states_in_hse06": [{"charge": "+1", "unpaired_electrons": 0, "lowest_of_the_charges_tried_at_fermi_levels": "below 4.84 eV", "formation_energy_in_r2scan_ev": -1.36, "correction_included_in_hse06_ev": 0.58, "bonds_of_the_added_Ta": "O at 1.81, O at 1.83, O at 1.89, O at 1.92, O at 2.27 Å", "unpaired_electrons_tried_in_either_method": [0], "starts": {"HSE06": 1, "r²SCAN": 7}, "largest_force_ev_per_angstrom": 0.018, "relaxed_positions_of_atoms_that_moved_over_0.15_angstrom": {"O6": [7.68, 0.61, 9.62], "O8": [5.18, 8.34, 9.3], "O22": [7.62, 9.91, 8.76], "O25": [0.87, 1.44, 8.35], "O31": [9.8, 0.22, 11.33], "O33": [9.62, 9.24, 9.87], "O39": [10.8, 11.57, 8.28], "O49": [8.36, 0.36, 6.61], "O50": [5.46, 6.13, 10.8], "O56": [2.97, 7.24, 8.5], "O58": [8.36, 7.34, 8.42], "O60": [1.56, 6.84, 6.39], "Si83": [8.22, 8.51, 9.47], "Si87": [6.71, 11.3, 8.78], "Si93": [10.98, 1.22, 7.78]}}, {"charge": "0", "unpaired_electrons": 1, "carriers": "on or beside the defect", "lowest_of_the_charges_tried_at_fermi_levels": "above 4.84 eV and below 5.61 eV", "formation_energy_in_r2scan_ev": 2.6, "bonds_of_the_added_Ta": "O at 1.88, O at 1.90, O at 1.91, O at 1.91 Å", "atoms_with_most_spin": [{"atom": "Ta108", "spin": 0.71}], "unpaired_electrons_tried_in_either_method": [1], "starts": {"HSE06": 1, "r²SCAN": 9}, "largest_force_ev_per_angstrom": 0.033, "relaxed_positions_of_atoms_that_moved_over_0.15_angstrom": {"O1": [11.69, 1.8, 1.01], "O3": [8.91, 4.76, 7.57], "O4": [9.3, 1.7, 4.57], "O6": [7.63, 0.04, 9.9], "O13": [6.35, 2.21, 6.31], "O14": [11.32, 4.53, 8.55], "O15": [6.71, 6.09, 6.72], "O18": [7.94, 3.87, 5.11], "O25": [0.96, 1.59, 8.07], "O31": [9.98, 0.67, 11.2], "O33": [9.43, 9.26, 9.46], "O39": [11.23, 11.52, 8.3], "O43": [10.71, 10.92, 0.66], "O45": [2.81, 0.39, 9.45], "O47": [3.45, 2.38, 7.9], "O58": [8.37, 7.18, 8.33], "O61": [5.4, 11.06, 9.76], "O64": [4.64, 4.29, 9.29], "O70": [2.63, 0.05, 6.84], "Si77": [2.49, 1.09, 8.05], "Si83": [8.04, 8.49, 9.17], "Si84": [7.73, 5.76, 7.93], "Si93": [11.11, 1.15, 7.74], "Ta108": [9.74, 11.15, 9.42]}}, {"charge": "−1", "unpaired_electrons": 0, "carriers": "on or beside the defect", "lowest_of_the_charges_tried_at_fermi_levels": "above 5.61 eV", "formation_energy_in_r2scan_ev": 7.33, "correction_included_in_hse06_ev": 0.26, "bonds_of_the_added_Ta": "O at 1.73, O at 1.91, O at 1.95, O at 2.03, Si at 2.64 Å", "unpaired_electrons_tried_in_either_method": [0, 2], "starts": {"HSE06": 1, "r²SCAN": 13}, "largest_force_ev_per_angstrom": 0.009, "relaxed_positions_of_atoms_that_moved_over_0.15_angstrom": {"O1": [11.18, 1.86, 0.08], "O2": [6.44, 11.54, 7.23], "O4": [9.63, 1.83, 4.43], "O5": [2.68, 9.27, 10.29], "O6": [8.15, 0.07, 9.36], "O7": [5.85, 9.44, 3.31], "O8": [4.93, 8.26, 9.48], "O9": [9.38, 8.78, 0.94], "O10": [11.0, 0.91, 6.45], "O11": [7.17, 4.94, 9.22], "O12": [0.37, 8.46, 0.15], "O14": [11.52, 4.82, 8.32], "O15": [6.78, 6.3, 6.93], "O16": [9.45, 6.37, 1.93], "O17": [10.05, 2.69, 8.14], "O20": [4.48, 7.5, 2.31], "O21": [4.11, 11.07, 11.5], "O22": [7.21, 9.45, 8.6], "O23": [1.62, 11.07, 12.13], "O24": [9.16, 8.51, 3.52], "O25": [0.83, 1.38, 8.67], "O26": [10.66, 4.18, 1.15], "O28": [11.4, 8.62, 4.88], "O29": [9.4, 4.21, 3.4], "O30": [7.2, 7.91, 10.75], "O31": [11.33, -0.63, 10.42], "O32": [7.17, 7.58, 2.12], "O33": [9.37, 9.31, 10.08], "O34": [6.82, 11.45, 4.65], "O35": [0.84, 6.22, 1.35], "O37": [3.17, 9.6, 1.03], "O38": [0.65, 5.9, 10.7], "O39": [10.45, 9.88, 7.4], "O40": [3.5, 2.43, 2.72], "O41": [3.62, 9.51, 7.62], "O43": [10.8, 11.06, 0.42], "O44": [11.32, 9.52, 2.44], "O48": [2.83, 7.24, 0.16], "O49": [8.42, 0.73, 6.46], "O50": [5.33, 5.99, 10.73], "O51": [5.2, 8.52, 0.08], "O52": [2.26, 9.24, 5.38], "O53": [10.53, 3.9, 5.84], "O54": [5.94, 2.64, 3.79], "O55": [4.42, 10.57, 5.16], "O58": [8.51, 7.19, 8.68], "O61": [5.93, 11.48, 9.76], "O62": [10.07, 10.88, 4.32], "O63": [-0.07, 3.4, 10.93], "O64": [4.75, 4.02, 9.1], "O65": [2.54, 4.88, 2.83], "O66": [6.0, 7.0, 4.44], "O68": [1.6, 3.17, 1.03], "O69": [5.47, 4.59, 5.47], "O70": [2.31, -0.01, 6.99], "O72": [4.08, 4.12, 0.83], "Si73": [10.33, 4.11, 7.46], "Si74": [2.83, 10.12, 11.71], "Si76": [10.83, 9.52, 0.89], "Si78": [3.9, 8.16, 0.95], "Si81": [9.74, 0.62, 5.51], "Si82": [10.48, 9.42, 3.83], "Si83": [8.12, 8.48, 9.55], "Si85": [3.45, 8.64, 8.98], "Si86": [5.65, 6.17, 5.79], "Si87": [7.01, 11.05, 8.65], "Si88": [8.77, 7.82, 2.11], "Si90": [0.66, 4.46, 9.95], "Si93": [10.85, 1.24, 8.08], "Si94": [5.88, 7.86, 3.07], "Si97": [4.21, 0.33, 10.62], "Si98": [0.11, 3.11, 0.38], "Si100": [10.28, 5.09, 2.42], "Si102": [1.33, 5.93, 2.86], "Si104": [2.9, 3.65, 1.84], "Si105": [5.0, 1.82, 2.77], "Si107": [11.55, 0.3, -0.08], "Ta108": [10.12, 10.75, 8.86]}}], "notes_on_the_results": {"warnings": ["HSE06 often shares a hole between two O in silica, as at five of our six sites of Al there, where spin resonance finds it on one."]}}